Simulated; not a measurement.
{"formula": "GdB6", "space_group": "Pm-3m", "property": "relaxed structure and ground state", "method": {"name": "optB86b-vdW", "program": "VASP 6.6.1", "in_general": "The crystal is relaxed with density functional theory in VASP, a plane-wave PAW code, using optB86b-vdW, a nonlocal van der Waals functional, with spin. DFT starts from a learned potential's guess (PET-MAD or PET-OMat) where that lies near the starting structure, and from the starting structure too where the guess goes far. A few collinear magnetic orders are tried wherever a moment survives, and the relaxation keeps the starting symmetry unless such an order lowers it. All this is at 0 K, for perfectly ordered crystals, without zero-point energy, spin–orbit coupling or a Hubbard U. VASP gives the energies, forces and stresses, and our own optimiser moves the atoms and the cell, with the stress corrected for the finite cutoff."}, "caution": "Some of these results are doubtful; see the notes after them.", "structure": {"cell": {"a": 4.106}, "sites": [["Gd", "1a", 0, 0, 0], ["B", "6f", 0.1987, 0.5, 0.5]], "relaxed_in": "optB86b-vdW", "starting_structure": "a measured one from the Crystallography Open Database", "before_relaxation": {"space_group": "Pm-3m", "cell": {"a": 4.112}, "sites": [["Gd", "1a", 0, 0, 0], ["B", "6f", 0.207, 0.5, 0.5]]}}, "values": {"volume_Å3_per_atom": 9.89, "density_g_per_cm3": 5.33, "formation_energy_eV_per_atom": -0.471, "band_gap_eV": 0.0, "magnetic_order": "antiferromagnetic", "net_spin_moment_μB_per_formula_unit": 0.0, "largest_atomic_spin_moment_μB": 6.77}, "measured": ["Measured at an unlisted temperature: a = 4.112 Å (Comptes Rendus Hebdomadaires des Seances de l'Academie des Sciences 234, 2621, 1952; COD 1009053). The relaxed volume is 0.4% smaller. In the measured cell, the relaxed fractional coordinates put every atom within 0.04 Å of its measured place."], "notes_on_the_results": {"notes": ["Relaxed GdB₆: space group Pm-3m, 7 atoms in the primitive cell, 9.89 Å³ per atom, 5.33 g/cm³", "Neighbours: Gd has 24 B at 3.02 Å. B has 5 B (1 at 1.63 and 4 at 1.75 Å) and 4 Gd at 3.02 Å.", "Formation energy: −0.471 eV per atom, from hcp Gd (space group P6_3/mmc, antiferromagnetic in optB86b-vdW, unlike the real metal) and α-rhombohedral B (space group R-3m).", "Magnetism: undecided, since the lowest states are too close to rank with confidence. One has a net moment of 6.7 μB per formula unit, and the results here are for another, which is antiferromagnetic, with no net moment. Spins are opposed in 2/3 of the Gd–Gd pairs at 4.11 Å and in 2/3 at 5.81 Å. The spins form alternating (110) layers, 2.9 Å apart. The moments within atomic spheres, whose radii are about 0.4 of each atom's shortest bond and so grow with it, are Gd ±6.77 μB.", "This is the lowest state found from four collinear starts. On the structure relaxed from parallel spins, rougher runs with fewer k-points give the states these energies in meV per Gd, by the share of Gd–Gd pairs that are opposed: this order (2/3 at 4.11 Å), −2.6; parallel, 0; all at 4.11 Å, +5.0; 1/3 at 4.11 Å, +11.6. With the full k-points, and relaxed only where that promised a gain, this state lies 5.3 meV per Gd below parallel spins. This order promised next to none, so its structure is the one to which the parallel start relaxed.", "Band gap (optB86b-vdW): none, so it is a metal. Its electrons could fill whole bands, but these overlap the next by at least 1.82 eV. The density of states at the Fermi level, averaged over about 0.1 eV, is 0.26 per eV per atom."]}, "run_times": {"this_calculation": ["VASP, optB86b-vdW single point, 9 runs (spin-polarised): from 14 s (7 atoms, 5×5×5 k-mesh, light settings) to 2.2 min (14 atoms, 432 k-points) on 16 vCPUs, summing to 8.5 min.", "The learned potential PET-OMat, finite-difference Hessian to precondition DFT's relaxation (7 atoms): 7 s on 4 vCPUs (AMD EPYC).", "VASP, optB86b-vdW relaxation (7 atoms, 250 k-points, spin-polarised, 3 steps): 59 s on 16 vCPUs (AMD EPYC).", "VASP, optB86b-vdW single point with band energies (14 atoms, 432 k-points, bands at 108 k-points, spin-polarised): 3.8 min on 16 vCPUs (AMD EPYC).", "Together these used 3.5 vCPU-hours."]}}